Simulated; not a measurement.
{"formula": "Sr4Sn3O10", "space_group": "I4/mmm", "property": "Raman spectrum", "method": {"name": "harmonic modes at Γ, from force constants, Born charges and Raman tensors by perturbation theory in r²SCAN, with Placzek's formula for a powder's areas at 532 nm and 300 K, off resonance", "program": "The DFT code, with our own scripts for the modes, their symmetries and their areas", "known_error": "In our tests on 40 insulators, half of 110 measured Raman lines were met within 1.4%, and nine in ten within 7%; the line of largest area was the one that is measured strongest in 8 of 10 crystals (whose spectra we took from memory), and no efficiency was set against a measured one."}, "notes": ["Strongest means of largest area. Widths aren't calculated, and a narrow line may stand taller.", "Only a few kinds of bond are examined in naming a mode's motion, so it may also stretch others.", "Wavevectors q are in the reciprocal axes of the conventional cell.", "The values leave out spin–orbit coupling.", "The remaining notes are on the crystal's structure and ground state.", "The gap in r²SCAN is typically 20 to 30% too narrow, by our tests."], "caution": "Some of these results are doubtful; see the notes after them.", "values": {"lines_allowed_by_symmetry": 14, "strongest_line_cm-1": 613, "strongest_line_percent_of_area": 62, "strongest_line_efficiency_1e-9_per_cm_per_sr": 53, "total_efficiency_1e-9_per_cm_per_sr": 86, "lines": [{"frequency_cm-1": 64, "symmetry": "Eg", "area_percent_of_strongest": "<1", "kinetic_energy_and_motion": "Sr 65%, Sn 27%"}, {"frequency_cm-1": 78, "symmetry": "Eg", "area_percent_of_strongest": "<1", "kinetic_energy_and_motion": "Sr 85%"}, {"frequency_cm-1": 109, "symmetry": "Eg", "area_percent_of_strongest": 11, "kinetic_energy_and_motion": "Sr 40%, O 31%, Sn 29%"}, {"frequency_cm-1": 133, "symmetry": "A1g", "area_percent_of_strongest": 17, "kinetic_energy_and_motion": "Sr 65%, Sn 23%"}, {"frequency_cm-1": 176, "symmetry": "A1g", "area_percent_of_strongest": 13, "kinetic_energy_and_motion": "Sn 55%, Sr 35%"}, {"frequency_cm-1": 191, "symmetry": "A1g", "area_percent_of_strongest": 4, "kinetic_energy_and_motion": "Sr 96%"}, {"frequency_cm-1": 212, "symmetry": "Eg", "area_percent_of_strongest": "<1", "kinetic_energy_and_motion": "O 97%"}, {"frequency_cm-1": 228, "symmetry": "B1g", "area_percent_of_strongest": "<1", "kinetic_energy_and_motion": "O 100%"}, {"frequency_cm-1": 232, "symmetry": "Eg", "area_percent_of_strongest": "<1", "kinetic_energy_and_motion": "O 96%"}, {"frequency_cm-1": 250, "symmetry": "Eg", "area_percent_of_strongest": 3, "kinetic_energy_and_motion": "O 66%, Sn 31%"}, {"frequency_cm-1": 404, "symmetry": "A1g", "area_percent_of_strongest": 6, "kinetic_energy_and_motion": "O 87%"}, {"frequency_cm-1": 613, "symmetry": "A1g", "area_percent_of_strongest": 100, "kinetic_energy_and_motion": "O 94%; stretches Sn–O"}, {"frequency_cm-1": 703, "symmetry": "Eg", "area_percent_of_strongest": 1, "kinetic_energy_and_motion": "O 94%; stretches Sn–O"}, {"frequency_cm-1": 762, "symmetry": "A1g", "area_percent_of_strongest": 3, "kinetic_energy_and_motion": "O 96%; stretches Sn–O"}], "optical_modes_by_where_symmetry_allows_them": {"Raman": "6A1g + B1g + 7Eg", "infrared": "7A2u + 9Eu", "neither Raman nor infrared": "2B2u"}, "mean_electronic_permittivity": 3.76}, "structure": {"cell": {"a": 4.063, "c": 28.78}, "sites": [["Sr", "4e", 0, 0, 0.2963], ["Sr", "4e", 0, 0, 0.4304], ["Sn", "2a", 0, 0, 0], ["Sn", "4e", 0, 0, 0.1416], ["O", "4c", 0, 0.5, 0], ["O", "4e", 0, 0, 0.0706], ["O", "4e", 0, 0, 0.2126], ["O", "8g", 0, 0.5, 0.14]], "relaxed_in": "r²SCAN", "starting_structure": "a calculated one from the Open Quantum Materials Database"}, "ground_state": {"method": "r²SCAN", "program": "dft", "energy_above_hull_meV_per_atom": 20, "magnetic_order": "none"}, "notes_on_the_results": {"notes": ["In the vibration at 613 cm⁻¹, with the largest move of an atom taken as 0.1 Å, the first-order changes of length include −0.01 to +0.11 Å for Sn–O (2.03 to 2.05 Å long) and −0.10 to +0.01 Å for Sr–O (2.41 to 2.88 Å long, and changing most at 2.41).", "For the three strongest lines, the sites with at least 15% of the kinetic energy are: O3 (92%) in the A1g line at 613 cm⁻¹; Sr2 (58%) and Sn2 (23%) in the A1g line at 133 cm⁻¹; Sn2 (55%) and Sr2 (35%) in the A1g line at 176 cm⁻¹. An element's sites are numbered in the structure's order.", "Its harmonic spectrum, by frozen waves, has a mode of 159i cm⁻¹ at q = (1/2, 1/2, 1/2), so the crystal may distort at 0 K, and all of this is for the undistorted structure."]}, "run_times": {"this_property": ["r²SCAN DFPT Γ-point phonons, permittivity and Born charges with their ground state (17 atoms, 49 k-points, further k-points of its own for the field's response): 1.8 min on 4 vCPUs (Intel Xeon 6975P-C).", "r²SCAN DFPT Raman tensors and χ⁽²⁾ with their ground state (17 atoms, 4×4×4 k-mesh, 6×6×6 k-mesh for the density and further k-points of its own for the field's response): 1.9 min on 16 vCPUs (AMD EPYC).", "Together these used 38 vCPU-minutes."]}}